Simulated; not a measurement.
{"reaction": "[MoO₃(O₂)]²⁻ + H₂O₂ ⇌ [MoO₂(O₂)₂]²⁻ + H₂O", "what": "Exchange of hydroxide, oxide or water for H₂O₂, to give Mo(VI) with 2 × peroxide, at a net charge of −2", "ligand": {"name": "peroxide", "as_a_neutral_molecule": "H₂O₂", "SMILES_without_its_movable_protons,_and_with_its_donors_numbered": "[O-:1][O-:2]"}, "about": "An equilibrium in water at 25 °C and infinite dilution, of the sort that decides what wet etches, cleans and polishes dissolve and keep in solution. A complex here has one central atom, and is given in its lowest form found, with whatever number of bound waters that has. Ions and ligands are crossed to fill series, so many of these species would really precipitate, polymerise or react further, or form too slowly to be seen, and none of that is considered.", "series": ["Exchange of hydroxide, oxide or water for H₂O₂, to give M(VI) with 2 × peroxide, at a net charge of −2", "Exchange of hydroxide, oxide or water for L, with a charge of 0, to give Mo(VI) with 2 × L, at a net charge of −2", "Exchange of hydroxide, oxide or water for H₂O₂, to give Mo(VI) with n × peroxide, at a net charge of −2", "Exchange of hydroxide, oxide or water for H₂O₂, to give Mo(VI) with 2 × peroxide, at a net charge of q"], "method": {"solvent": "There are two models of the water, both inside a continuum. The fuller one gives each solute 12 explicit outer waters, beyond any that are bound to its centre. The other has no outer waters. The continuum has no hydrogen bonds, and hydrates small or highly charged ions too weakly, so without outer waters a reaction that neutralises charge is often too favourable by many powers of ten.", "structures": "The learned potential OrbMol-v2, with a cheap continuum and corrections from DFT, searched the number of bound waters, the donors, the protons' places, the shape and the conformation. The lowest forms were then relaxed in B3LYP-D4 by PySCF, in C-PCM water with SMD's radii, with def2-SVP on H to F, def2-TZVP on heavier atoms (less the main groups' f functions), and diffuse functions on N, chalcogens and halogens. They were ranked by their free energy in ωB97M-V, the main method, less 8 kJ/mol for each bound water, which is our estimate of its gain from outer waters. The lowest was given outer waters, as were any close second and any likely form with one or two more bound waters, which may last only among outer ones. The lowest of those was then taken, by that method and the potential's vibrations, or by DFT's own where those were in doubt. It's used in every method. The model with no outer waters uses the form from which that cluster was begun, which needn't be its own lowest. Except under its clusters, a species is described below as it is with no outer waters.", "outer_waters": "The learned potential searched about 250 arrangements of the outer waters on that form, and B3LYP-D4 relaxed the whole of the likeliest cluster in which the solute keeps its protons and ligands. Its vibrations are from one-sided differences of DFT's forces, less the potential's estimate of their anharmonic error. A solute X has the chemical potential of X(H₂O)₁₂, less that of (H₂O)₁₂ at a twelfth of the liquid's concentration. One minimum so stands for the liquid's many arrangements. Bound waters may come off as it relaxes, which leaves more than 12 outer ones, and those further ones are subtracted at water's own chemical potential. The solute's conformation isn't searched again among the waters, so it may keep an inner hydrogen bond that they would really open. A free ligand, or an ion with only water's ligands, usually has the mean of two or three independent searches. Any CCSD(T) value with outer waters is ωB97M-V's, plus what CCSD(T) changes in the reaction without them, in which each proton is for this counted as H₃O⁺ less H₂O. There is none if a species has another form among the waters.", "free_energies": "All methods share the terms for nuclear motion: a rigid rotor with B3LYP-D4's unscaled harmonic vibrations, from differences of its forces, with Grimme's free-rotor entropy for modes under about 100 cm⁻¹. Small imaginary wavenumbers, which waters' nearly free turns often give, count as real. The terms include the spin's multiplicity and the symmetry number, which for a complex and its clusters is that of its donors on the nearest ideal polyhedron, halved if it's chiral and its ligand isn't. A linear complex has the whole molecule's, if that is larger. Other forms, conformers and orbital degeneracy aren't counted. Solutes are at 1 mol/L, and water is the pure liquid.", "stand_ins": "So it searched again, with a closed-shell element standing in for the centre, for the forms and outer waters of [MoO₃(O₂)]²⁻, and for the forms and outer waters of [MoO₂(O₂)₂]²⁻. DFT relaxed both results with the real element, and the second was taken if it was clearly lower or a new form.", "energies": "Final energies are single points by PySCF, in the def2-TZVPD basis with density fitting, in SMD's continuum of water at 25 °C, with SMD18's radii for Br and I and at least 2 Å for each metal. Elements past Kr have def2's scalar-relativistic core potentials, and there is no other relativity, no spin–orbit coupling and no counterpoise correction. The second continuum is C-PCM, with 1.2 times the van der Waals radii (1.32 Å for H, and at least 2.4 Å for metals) and no surface tensions. The values in a vacuum are on the same structures. There most ions with two or more negative charges don't bind their last electrons, which only the basis holds in. CCSD(T) is a composite estimate of its basis limit in a vacuum, with ωB97M-V's solvation energy added: Hartree–Fock in quadruple zeta, MP2's correlation extrapolated from triple and quadruple zeta (both by PySCF), and Psi4's DLPNO-CCSD(T) less its local MP2 in triple zeta, with its normal cut-offs, but for a tight one on pairs and looser ones on triples. The bases are jun-cc-pV(n+d)Z for H, B to F and Al to Cl, cc-pwCVnZ for the d block, and aug-cc-pwCVnZ less its highest diffuse shell for the heavier p block, with core potentials from Cu on. The d block's outer cores and the heavier p block's d shells are correlated, and other cores are frozen. On 14 small reactions of ours, the local approximation was 0.014 eV (0.6% of their mean size) from canonical CCSD(T) on average, and at most 0.04 eV (3%), and bound every complex a little too weakly. The local approximation can err more for a metal's oxo ions than for other species. On seven such reactions it was within 0.04 eV of canonical CCSD(T) for four, and off by 1.0, 2.2 and 2.3 powers of ten for the rest, the last being for HMnO₄'s pKa with no outer waters, which it puts at −2.0 against the canonical −4.3 (about 50% off).", "water": "With outer waters, a water molecule's chemical potential is the step from (H₂O)₁₂ to (H₂O)₁₃, by the means of about 16 searches of each. Without them, it's that of one molecule in the continuum, at 55.34 mol/L.", "properties": "Charges, spins and Wiberg's bond orders are of ωB97M-V's orbitals in SMD, in intrinsic atomic orbitals that are built on the free atoms' Hartree–Fock orbitals. The frontier levels are that calculation's too, where the lowest empty one is often a diffuse state, and the dipole is about the centre of mass.", "tests": "Of 464 species that were searched again with twice the starts, 13 came out over 14 kJ/mol lower with outer waters, which is 2.5 powers of ten in a constant, and 13 as much higher. The largest fall was 25 kJ/mol. Of 925 searches of outer waters on ions that had several, 1 ended over 25 kJ/mol above their middle one, or the lower of two. Such a stray is left out, but wouldn't be noticed in a complex with a ligand, which nearly always has only one. In 189 reactions with no outer waters, ωB97M-V/def2-QZVPPD was 2.9 kJ/mol from the main method on average (4.2% of their free energies' mean size). In 189 reactions with no outer waters, ωB97M-V by Psi4 was 0.9 kJ/mol from the main method on average (1.3% of their free energies' mean size).", "runs": "The runs below include those on rival forms, whose warnings needn't apply to the forms that are used."}, "results": [{"model": "with 12 outer waters", "equation": "[MoO₃(O₂)]²⁻ + H₂O₂ ⇌ [MoO₂(O₂)₂]²⁻ + H₂O", "known_error": "We found too few measured constants of this sort to check it. As a rough guide, this is the check of our binding constants. Against 553 binding constants that were measured, or follow from measured constants, ωB97M-V's values with 12 outer waters were 2.5 powers of ten off on average (50% of their mean size), with a mean error of +1.8.", "scatter": "Independent searches of one solute's outer waters scatter by about 6 kJ/mol, which here is a standard deviation of about 1.5 in the value.", "log₁₀ K of exchange": {"ωB97M-V": 5.4, "PBE0-D3(BJ)": 5.5, "r²SCAN-D4": 5.8, "CCSD(T)": 6.3}, "agreement": "The 4 methods agree in sign, and span 0.9, or 17% of ωB97M-V's value. They share the structures and the model of the water, whose errors aren't in that spread."}, {"model": "with no outer waters", "equation": "[MoO₃(O₂)]²⁻ + H₂O₂ ⇌ [MoO₂(O₂)₂]²⁻ + H₂O", "known_error": "We found too few measured constants of this sort to check it. As a rough guide, this is the check of our binding constants. Against 553 binding constants that were measured, or follow from measured constants, ωB97M-V's values with no outer waters were 9.3 powers of ten off on average (185% of their mean size), with a mean error of +9.3.", "log₁₀ K of exchange": {"ωB97M-V": 4.5, "PBE0-D3(BJ)": 4.3, "r²SCAN-D4": 5.7, "LC-ωPBE-D3(BJ)": 4.2, "CCSD(T)": 5.3}, "agreement": "The 5 methods agree in sign, and span 1.5, or 33% of ωB97M-V's value. They share the structures and the model of the water, whose errors aren't in that spread.", "in_another_continuum": {"ωB97M-V in C-PCM": 5.4}}], "free_energy's_parts_kJ_per_mol": {"ωB97M-V energy in a vacuum": -67.2, "ωB97M-V SMD solvation": 29.7, "B3LYP-D4 nuclear motion, with spin and symmetry": 12.1, "total with no outer waters": -25.4, "ωB97M-V change to the model with outer waters": -5.3, "total with 12 outer waters": -30.8}, "species": [{"species": "[MoO₃(O₂)]²⁻", "spin": "singlet", "coordination_number": 5, "shape": "irregular, and nearest to trigonal bipyramidal", "bonds_to_the_centre": [{"donor": "O of O₂", "B3LYP-D4_lengths_Å": [1.979, 2.038], "ωB97M-V_bond_orders": [0.57, 0.49]}, {"donor": "O", "B3LYP-D4_lengths_Å": [1.753, 1.753, 1.771], "ωB97M-V_bond_orders": [1.42, 1.42, 1.35]}], "ωB97M-V_charges_e": {"Mo": 1.82, "O₂": -1.18, "O, on average": -0.88}, "ωB97M-V_levels_eV": {"highest filled": -8.901, "lowest empty": 1.093}, "ωB97M-V_dipole_D": 0.52, "ωB97M-V_SMD_solvation_energy_kJ_per_mol": -907.0, "CCSD_T1_diagnostic": 0.026, "B3LYP-D4_zero_point_energy_kJ_per_mol": 34.6, "searched": {"relaxations by the learned potential": 396, "constitutions ranked by DFT": 51, "forms that DFT began to relax": 14}, "its_clusters_with_outer_waters": [{"hydrogen_bonds_given_to_the_outer_waters": 0, "hydrogen_bonds_taken_from_them": 8, "ωB97M-V_charge_on_them_e": -0.5, "B3LYP-D4_bonds_to_the_centre_Å": {"O of O₂": [1.982, 1.992], "O": [1.749, 1.75, 1.796]}, "ωB97M-V_chemical_potential_less_that_with_no_outer_waters_kJ_per_mol": -9.5}]}, {"species": "H₂O₂", "spin": "singlet", "the_ligands'_movable_protons_are_on": {"O": 2}, "most_positive_proton": {"on": "O", "ωB97M-V_charge_e": 0.427, "B3LYP-D4_bond_length_Å": 0.975}, "ωB97M-V_most_negative_donor's_charge_e": -0.43, "ωB97M-V_levels_eV": {"highest filled": -11.226, "lowest empty": 1.436}, "ωB97M-V_dipole_D": 2.77, "ωB97M-V_SMD_solvation_energy_kJ_per_mol": -37.8, "CCSD_T1_diagnostic": 0.012, "B3LYP-D4_zero_point_energy_kJ_per_mol": 68.7, "symmetry_number": 2, "searched": {"relaxations by the learned potential": 88, "constitutions ranked by DFT": 1, "forms that DFT began to relax": 1}, "its_clusters_with_outer_waters": [{"hydrogen_bonds_given_to_the_outer_waters": 2, "hydrogen_bonds_taken_from_them": 3, "ωB97M-V_charge_on_them_e": 0.06, "ωB97M-V_chemical_potential_less_that_with_no_outer_waters_kJ_per_mol": 17.4}, {"hydrogen_bonds_given_to_the_outer_waters": 2, "hydrogen_bonds_taken_from_them": 3, "ωB97M-V_charge_on_them_e": 0.05, "ωB97M-V_chemical_potential_less_that_with_no_outer_waters_kJ_per_mol": 14.0}, {"hydrogen_bonds_given_to_the_outer_waters": 2, "hydrogen_bonds_taken_from_them": 3, "ωB97M-V_charge_on_them_e": 0.04, "ωB97M-V_chemical_potential_less_that_with_no_outer_waters_kJ_per_mol": 11.1}]}, {"species": "[MoO₂(O₂)₂]²⁻", "spin": "singlet", "coordination_number": 6, "shape": "irregular, and nearest to pentagonal pyramidal", "opposite_each_other": ["O of O₂ and O of O₂"], "bonds_to_the_centre": [{"donor": "O of O₂", "B3LYP-D4_lengths_Å": [1.945, 1.946, 2.066, 2.067], "ωB97M-V_bond_orders": [0.67, 0.67, 0.48, 0.48]}, {"donor": "O", "B3LYP-D4_lengths_Å": [1.741, 1.741], "ωB97M-V_bond_orders": [1.48, 1.48]}], "ωB97M-V_charges_e": {"Mo": 1.81, "O₂, on average": -1.09, "O, on average": -0.81}, "ωB97M-V_levels_eV": {"highest filled": -8.755, "lowest empty": 0.998}, "ωB97M-V_dipole_D": 0.65, "ωB97M-V_SMD_solvation_energy_kJ_per_mol": -884.3, "CCSD_T1_diagnostic": 0.0257, "B3LYP-D4_zero_point_energy_kJ_per_mol": 42.9, "searched": {"relaxations by the learned potential": 1056, "constitutions ranked by DFT": 116, "forms that DFT began to relax": 32}, "B3LYP-D4_harmonic_wavenumbers_cm⁻¹": "147 173 215 232 243 287 305 376 447 582 618 837 884 892 929", "B3LYP-D4_atoms_Å": "Mo 0.000 0.000 0.000; O -0.389 -1.886 0.273; O -1.678 -1.202 0.118; O 1.873 0.870 -0.057; O 1.850 -0.581 0.160; O -0.516 0.995 1.332; O -0.402 0.550 -1.602", "its_clusters_with_outer_waters": [{"hydrogen_bonds_given_to_the_outer_waters": 0, "hydrogen_bonds_taken_from_them": 9, "ωB97M-V_charge_on_them_e": -0.55, "B3LYP-D4_bonds_to_the_centre_Å": {"O of O₂": [1.933, 1.969, 2.052, 2.076], "O": [1.724, 1.751]}, "ωB97M-V_chemical_potential_less_that_with_no_outer_waters_kJ_per_mol": -9.7}], "the_first_cluster's_B3LYP-D4_atoms_Å": "Mo 0.000 0.000 0.000; O 0.035 -1.785 0.830; O -1.351 -1.451 0.527; O 1.663 1.129 -0.520; O 1.924 -0.176 0.077; O -0.593 1.178 1.110; O -0.645 0.098 -1.625; O 0.339 -0.870 -3.939; H -0.086 -0.490 -3.130; H -0.162 -0.509 -4.686; O -0.327 -3.483 -3.168; H -0.088 -2.600 -3.528; H 0.267 -3.598 -2.390; O -3.268 1.947 0.644; H -3.327 1.672 -0.307; H -2.321 1.811 0.864; O -4.599 -1.381 -1.132; H -3.895 -2.035 -1.352; H -4.443 -1.190 -0.179; O 2.586 0.723 -3.102; H 2.250 0.898 -2.192; H 1.889 0.167 -3.505; O -2.437 -3.096 -1.373; H -1.970 -2.538 -0.704; H -1.778 -3.214 -2.096; O -3.299 0.945 -1.922; H -3.807 0.121 -1.723; H -2.360 0.657 -1.897; O 0.297 -1.635 3.606; H 0.209 -1.703 2.630; H 0.029 -2.505 3.935; O 1.189 -3.692 -0.842; H 1.065 -4.555 -0.419; H 0.753 -3.050 -0.237; O -3.989 4.584 0.964; H -4.902 4.564 1.288; H -3.743 3.634 0.852; O 2.389 2.928 1.395; H 2.136 2.281 0.690; H 3.305 3.166 1.191; O -3.846 -0.681 1.514; H -3.743 0.276 1.310; H -2.933 -1.027 1.425"}], "run_times": ["a search by a learned potential (OrbMol-v2, with a cheap continuum), with single points by B3LYP-D4 in C-PCM water in PySCF, 4 runs (3 to 16 atoms): 18 to 143 s each on 8 vCPUs (AMD EPYC, Intel Xeon).", "relaxation of the likeliest forms by B3LYP-D4 in C-PCM water, in PySCF, 5 runs (3 to 9 atoms): 17 to 236 s each on 4 vCPUs (AMD EPYC, Intel Xeon).", "a search by a learned potential (OrbMol-v2, with a cheap continuum), with single points and forces by B3LYP-D4 in C-PCM water in PySCF, 3 runs (15 to 16 atoms): 252 to 402 s each on 8 vCPUs (AMD EPYC, Intel Xeon).", "a search by a learned potential (OrbMol-v2, with a cheap continuum and a closed-shell stand-in for the centre), with single points and forces by B3LYP-D4 in C-PCM water in PySCF, 3 runs (15 to 16 atoms): 375 to 499 s each on 8 vCPUs (AMD EPYC).", "vibrations by B3LYP-D4 in C-PCM water, in PySCF, 4 runs (3 to 7 atoms): 5 to 111 s each on 4 vCPUs (AMD EPYC, Intel Xeon).", "def2-TZVPD single points in PySCF, in four functionals in SMD water, and in ωB97M-V also in C-PCM and a vacuum, 7 runs (3 to 10 atoms): 11 to 447 s each on 4 vCPUs (AMD EPYC, Intel Xeon).", "a search for forms with more bound waters by a learned potential (OrbMol-v2, with a cheap continuum), with single points by B3LYP-D4 in C-PCM water in PySCF, 2 runs (10 to 12 atoms): 30 to 33 s each on 8 vCPUs (AMD EPYC, Intel Xeon).", "a search of outer waters by a learned potential (OrbMol-v2, with a cheap continuum), 5 runs (40 to 43 atoms): 594 to 698 s each on 32 vCPUs (AMD EPYC).", "relaxation with outer waters by B3LYP-D4 in C-PCM water, in PySCF, 7 runs (40 to 43 atoms): 251 to 1,325 s each on 16 vCPUs (AMD EPYC, Intel Xeon).", "a search of outer waters by a learned potential (OrbMol-v2, with a cheap continuum), with a closed-shell stand-in for the centre, 2 runs (42 to 43 atoms): 675 to 1,010 s each on 32 vCPUs (AMD EPYC, Intel Xeon).", "vibrations with outer waters by B3LYP-D4 in C-PCM water, in PySCF, 5 runs (40 to 43 atoms): 796 to 1,696 s each on 32 vCPUs (AMD EPYC).", "def2-TZVPD single points in PySCF, in three functionals in SMD water, 2 runs (42 to 43 atoms): 676 to 1,040 s each on 16 vCPUs (AMD EPYC).", "def2-TZVPD single points in PySCF, in three functionals in SMD water, 3 runs (40 atoms): 822 to 1,223 s each on 8 vCPUs (AMD EPYC).", "relaxation of the likeliest forms by B3LYP-D4 in C-PCM water, in PySCF, 5 runs (10 to 16 atoms): 204 to 377 s each on 8 vCPUs (AMD EPYC, Intel Xeon).", "a search by a learned potential (OrbMol-v2, with a cheap continuum and a closed-shell stand-in for the centre), with single points by B3LYP-D4 in C-PCM water in PySCF (16 atoms): 171 s on 8 vCPUs (AMD EPYC)."]}